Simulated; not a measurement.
{"formula": "Ca2SCl2", "space_group": "R-3m", "property": "spin–orbit splittings at the band edges", "method": {"name": "r²SCAN with spin–orbit coupling", "program": "dft", "known_error": "In our tests on 11 semiconductors with no atom heavier than tellurium, r²SCAN's split-off energies were typically 5% under the measured ones (in Carrier and Wei, arXiv:cond-mat/0403409), while its gaps are usually too narrow, and its spin splittings have had only one test against measurement (Sakano et al., arXiv:1205.3005)."}, "notes": ["The bands, and so the gap, were made self-consistent with spin–orbit coupling, with no atom moved.", "The crystal has an inversion, which with time reversal keeps every level twofold, so no band's spins are split.", "Coordinates of k are in the reciprocal axes of the conventional cell.", "The remaining notes are on the crystal's structure and ground state.", "The gap in r²SCAN+rVV10 is typically 20 to 30% too narrow, by our tests."], "structure": {"cell": {"a": 4.04, "c": 27.14}, "sites": [["Ca", "6c", 0, 0, 0.3938], ["S", "3a", 0, 0, 0], ["Cl", "6c", 0, 0, 0.221]], "relaxed_in": "r²SCAN+rVV10", "starting_structure": "a calculated one from the Alexandria database"}, "values": {"r²SCAN_gap_without_the_coupling_eV": 4.14, "r²SCAN_gap_with_the_coupling_eV": 4.11, "valence_top_at": "Γ", "conduction_bottom_at": "zone-boundary point k = (0, 0.5, 1)", "valence_spin_splitting_meV": 0, "valence_spin_splitting_coefficient_α_eV_Å": 0, "conduction_spin_splitting_meV": 0, "conduction_spin_splitting_coefficient_α_eV_Å": 0}, "ground_state": {"method": "r²SCAN+rVV10", "program": "dft", "energy_above_hull_meV_per_atom": 21, "magnetic_order": "none"}, "notes_on_the_results": {"notes": ["Without the coupling, the valence edge at Γ has three levels within 224 meV. With it, the second pair of levels there lies 50 meV lower than the first, and the third 260 meV lower. The closest fit to one threefold level has a split-off energy of 86 meV. That doesn't count as a value, since unrelated levels can fit an energy so far under their spread by chance.", "Without the coupling, the conduction edge isn't a threefold level that lies clear of the other bands, so it gets no split-off energy."]}, "run_times": {"this_property": ["r²SCAN single point, 2 runs (5 atoms): 4 s (100 k-points) and 9 s (392 k-points) on 4 vCPUs (Intel Xeon).", "r²SCAN single point with band energies, 2 runs (5 atoms, 100 k-points): 5 s (bands at 8 k-points) and 9 s (bands at 50 k-points) on 4 vCPUs (Intel Xeon).", "r²SCAN+SOC single point with band energies (5 atoms, 100 k-points, with a search for the band edges over many further k-points): 5 s on 16 vCPUs (AMD EPYC).", "Together these used 3.1 vCPU-minutes."]}}